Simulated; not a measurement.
{"series": "Ag through sheets with O in place of one chalcogen of the upper face", "what_changes": "the sheet", "about": "These values are gathered from the members' own records, and the series may have further members that aren't given here. A pair of members is compared in the methods that have both. The methods disagree on it if two put it in opposite orders, each by more than any stated margin, and it's otherwise too close to tell if one is within that margin. Signs are counted likewise. A percentage is null where the mean size is within the margin. Agreement between methods doesn't show that they're right.", "quantities": [{"quantity": "the barrier for one neutral atom to pass through, from where it lands on the upper face (0 where it falls into the opening; a low one can hide a deep trap, as it leaves out the energy to get away), in eV", "methods_and_checks": ["Plane-wave PAW DFT in our DFT code, on a neutral, free-standing sheet. r²SCAN+rVV10 (in TaS₂ and NbS₂, rev-vdW-DF2) relaxed the minima and paths, which the learned potential PET-MAD-S 1.6 proposed, and the other functionals are single points at its structures. The barriers are unchecked, as we found no measured one for a metal's passage through a known opening. Against related measurements, mostly on supported sheets or bulk crystals, r²SCAN+rVV10 missed two of our marks. Taking a top under the free atom's energy plus 0.3 eV as passable, it gave 4 of 5 reported outcomes (3 of them inferred with DFT's help), but not the only one that was blocked, Au at bilayer silica. For K on graphene it gave a binding 46% (0.46 eV) stronger, and a height just over 7% lower, than those on graphite, against marks of 25% and 7%. It met our marks on 6 bond lengths in graphene's holes (1.2% off on average; 4 are EXAFS fits of N-doped carbon powders) and on adatoms' sites and magnetism (5 of 6 right, but not Co's site). The search can miss a lower path or minimum. A second one, with other random starts and twice the effort, moved 5 of 58 random cases' barriers by over 0.1 eV: one down by 0.4 eV (53%), and four up by 8 to 14%. Another learned potential led DFT to a barrier over 0.1 eV lower in 2 of 27 (by 4 to 5%), and to such a deeper minimum in 1 of 28 (by 7% of its binding). Cells about twice as large moved 10 barriers by 0.05 eV on average (1.5% of their mean, but 45% of the smallest), and their binding energies by up to 7%, though the cases that depend most on the k-mesh weren't among them. In 4 cases VASP, on the same structures, differed by up to 0.02 eV in the barrier (at most 8%) and up to 0.13 eV in the binding energy (29% of that one)."], "members": [{"member": "monolayer 1H-MoSe₂", "r²SCAN+rVV10": 3.92, "HSE06+rVV10": 3.57, "rev-vdW-DF2": 4.0, "RPBE": 4.44}, {"member": "monolayer 1H-MoS₂", "r²SCAN+rVV10": 6.15, "HSE06+rVV10": 5.78, "rev-vdW-DF2": 6.18, "RPBE": 6.71}, {"member": "monolayer 1H-TaS₂", "rev-vdW-DF2": 3.78, "r²SCAN+rVV10": 3.91, "RPBE": 3.91}, {"member": "monolayer 1H-WSe₂", "r²SCAN+rVV10": 4.41, "HSE06+rVV10": 4.28, "rev-vdW-DF2": 4.59, "RPBE": 5.08}, {"member": "monolayer 1H-WS₂", "r²SCAN+rVV10": 7.11, "HSE06+rVV10": 6.94, "rev-vdW-DF2": 7.24, "RPBE": 7.85}], "agreement": {"margin": 0.1, "all methods": {"on_each_member's_sign": {"agree": 5, "disagree": 0}, "on_each_pair's_order": {"agree": 9, "disagree": 0, "too_close_to_tell": 1}}, "rev-vdW-DF2 against r²SCAN+rVV10": {"on_each_member's_sign": {"agree": 5, "disagree": 0}, "on_each_pair's_order": {"agree": 9, "disagree": 0, "too_close_to_tell": 1}, "mean_difference": 0.058, "mean_absolute_difference_as_percent_of_the_mean_size": 2.2, "mean_absolute_difference_in_changes_between_members_as_percent_of_their_mean_size": 8.3}, "RPBE against r²SCAN+rVV10": {"on_each_member's_sign": {"agree": 5, "disagree": 0}, "on_each_pair's_order": {"agree": 9, "disagree": 0, "too_close_to_tell": 1}, "mean_difference": 0.498, "mean_absolute_difference_as_percent_of_the_mean_size": 9.8, "mean_absolute_difference_in_changes_between_members_as_percent_of_their_mean_size": 18.9}, "HSE06+rVV10 against r²SCAN+rVV10": {"on_each_member's_sign": {"agree": 4, "disagree": 0}, "on_each_pair's_order": {"agree": 6, "disagree": 0}, "mean_difference": -0.255, "mean_absolute_difference_as_percent_of_the_mean_size": 4.7, "mean_absolute_difference_in_changes_between_members_as_percent_of_their_mean_size": 8.0}}}, {"quantity": "the atom's binding energy in the deepest minimum that was found at the opening with the sheet's atoms in their places, from the free atom (positive where it binds), in eV", "methods_and_checks": ["Plane-wave PAW DFT in our DFT code, on a neutral, free-standing sheet. r²SCAN+rVV10 (in TaS₂ and NbS₂, rev-vdW-DF2) relaxed the minima and paths, which the learned potential PET-MAD-S 1.6 proposed, and the other functionals are single points at its structures. The barriers are unchecked, as we found no measured one for a metal's passage through a known opening. Against related measurements, mostly on supported sheets or bulk crystals, r²SCAN+rVV10 missed two of our marks. Taking a top under the free atom's energy plus 0.3 eV as passable, it gave 4 of 5 reported outcomes (3 of them inferred with DFT's help), but not the only one that was blocked, Au at bilayer silica. For K on graphene it gave a binding 46% (0.46 eV) stronger, and a height just over 7% lower, than those on graphite, against marks of 25% and 7%. It met our marks on 6 bond lengths in graphene's holes (1.2% off on average; 4 are EXAFS fits of N-doped carbon powders) and on adatoms' sites and magnetism (5 of 6 right, but not Co's site). The search can miss a lower path or minimum. A second one, with other random starts and twice the effort, moved 5 of 58 random cases' barriers by over 0.1 eV: one down by 0.4 eV (53%), and four up by 8 to 14%. Another learned potential led DFT to a barrier over 0.1 eV lower in 2 of 27 (by 4 to 5%), and to such a deeper minimum in 1 of 28 (by 7% of its binding). Cells about twice as large moved 10 barriers by 0.05 eV on average (1.5% of their mean, but 45% of the smallest), and their binding energies by up to 7%, though the cases that depend most on the k-mesh weren't among them. In 4 cases VASP, on the same structures, differed by up to 0.02 eV in the barrier (at most 8%) and up to 0.13 eV in the binding energy (29% of that one)."], "members": [{"member": "monolayer 1H-MoSe₂", "r²SCAN+rVV10": 0.95, "HSE06+rVV10": 0.8, "rev-vdW-DF2": 0.74, "RPBE": 0.1}, {"member": "monolayer 1H-MoS₂", "r²SCAN+rVV10": 0.93, "HSE06+rVV10": 0.76, "rev-vdW-DF2": 0.73, "RPBE": 0.11}, {"member": "monolayer 1H-TaS₂", "rev-vdW-DF2": 2.05, "r²SCAN+rVV10": 2.27, "RPBE": 1.43}, {"member": "monolayer 1H-WSe₂", "r²SCAN+rVV10": 0.8, "HSE06+rVV10": 0.66, "rev-vdW-DF2": 0.61, "RPBE": -0.01}, {"member": "monolayer 1H-WS₂", "r²SCAN+rVV10": 0.75, "HSE06+rVV10": 0.59, "rev-vdW-DF2": 0.58, "RPBE": -0.03}], "agreement": {"margin": 0.1, "all methods": {"on_each_member's_sign": {"agree": 2, "disagree": 0, "too_close_to_tell": 3}, "on_each_pair's_order": {"agree": 7, "disagree": 0, "too_close_to_tell": 3}}, "rev-vdW-DF2 against r²SCAN+rVV10": {"on_each_member's_sign": {"agree": 5, "disagree": 0}, "on_each_pair's_order": {"agree": 8, "disagree": 0, "too_close_to_tell": 2}, "mean_difference": -0.198, "mean_absolute_difference_as_percent_of_the_mean_size": 17.4, "mean_absolute_difference_in_changes_between_members_as_percent_of_their_mean_size": 3.8}, "RPBE against r²SCAN+rVV10": {"on_each_member's_sign": {"agree": 2, "disagree": 0, "too_close_to_tell": 3}, "on_each_pair's_order": {"agree": 8, "disagree": 0, "too_close_to_tell": 2}, "mean_difference": -0.82, "mean_absolute_difference_as_percent_of_the_mean_size": 71.9, "mean_absolute_difference_in_changes_between_members_as_percent_of_their_mean_size": 5.3}, "HSE06+rVV10 against r²SCAN+rVV10": {"on_each_member's_sign": {"agree": 4, "disagree": 0}, "on_each_pair's_order": {"agree": 3, "disagree": 0, "too_close_to_tell": 3}, "mean_difference": -0.155, "mean_absolute_difference_as_percent_of_the_mean_size": 18.1, "mean_absolute_difference_in_changes_between_members_as_percent_of_their_mean_size": 13.7}}}]}